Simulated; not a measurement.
{"formula": "AgSO4·H2O", "space_group": "P-1", "property": "dielectric response", "method": {"name": "r²SCAN finite displacements for the vibrations and the Born charges, by forces and Berry phases, and HSE06 perturbation theory for the electronic permittivity, at 0 K, in its magnetic order", "program": "dft", "known_error": "In our tests of this method on magnetic insulators in which HSE06 gave a value, most of them with a U, the electronic permittivity was typically 5% from the measured one (12 crystals, whose mean errors reached 10%), and the static one typically 7% (15, many measured at room temperature, whose mean errors reached 21%), but no tested crystal was molecular or hydrogen-bonded or was made of layers or chains or had a moment on a 4d or 5d metal."}, "notes": ["Perturbation theory here doesn't take r²SCAN with spin, so the electronic permittivity is HSE06's, on the same structure.", "Harmonic stretches of bonds to H lie several per cent above the real ones.", "Any group that turns in the real crystal, and would add to the static permittivity, is held here in one orientation.", "The indices and the reflectance, at normal incidence, hold well below the gap and above the vibrations, and the polarisability is by Clausius and Mossotti's relation. A single permittivity is a mean over directions, and the single index and the reflectance follow from the mean electronic permittivity. The principal indices are listed lowest first, and the birefringence is their spread.", "Tensors have x along a and y in the plane of a and b, and a Born tensor is that of the atom at its site's listed position, with a row for each direction of the field. An element's sites are numbered in the structure's order.", "The listed frequencies are harmonic, at Γ and transverse, with each degenerate set given once. Stability away from Γ wasn't calculated.", "The remaining notes are on the crystal's structure and ground state.", "r²SCAN can choose the wrong magnetic order, or give one to a crystal that really has none."], "caution": "Some of these results are doubtful; see the notes after them.", "values": {"static_permittivity": 7.13, "electronic_permittivity": 3.49, "ionic_permittivity": 3.64, "refractive_index": 1.87, "principal_refractive_indices": [1.697, 1.88, 2.012], "birefringence": 0.315, "reflectance_below_the_gap": 0.092, "electronic_polarisability_Å3_per_formula_unit": 10.9, "static_permittivity_tensor": [[8.03, 1.46, -0.61], [1.46, 6.89, -0.11], [-0.61, -0.11, 6.47]], "electronic_permittivity_tensor": [[3.9, 0.36, -0.14], [0.36, 3.08, 0.15], [-0.14, 0.15, 3.49]], "born_charges_e": [{"site": "Ag1", "mean": 2.32, "tensor": [[3.27, -0.29, 0.06], [0.17, 1.53, 0.02], [-0.14, 0.65, 2.17]]}, {"site": "Ag2", "mean": 2.18, "tensor": [[1.92, 0.72, 0.08], [0.45, 2.11, 0.16], [-0.27, -0.06, 2.5]]}, {"site": "H1", "mean": 0.68, "tensor": [[1.21, 0.42, -0.29], [0.6, 0.7, -0.16], [0.23, 0.17, 0.14]]}, {"site": "H2", "mean": 0.66, "tensor": [[0.36, -0.15, -0.1], [-0.5, 1.15, 0.2], [-0.35, 0.42, 0.47]]}, {"site": "S", "mean": 4.34, "tensor": [[5.12, 0.9, -1.95], [-0.11, 3.85, 0.47], [1.05, -2.19, 4.05]]}, {"site": "O1", "mean": -1.1, "tensor": [[-1.22, -0.25, -0.09], [-0.15, -1.19, -0.12], [-0.28, -0.48, -0.9]]}, {"site": "O2", "mean": -1.72, "tensor": [[-1.73, -0.42, 0.1], [-0.42, -1.98, -0.93], [-0.39, -0.44, -1.45]]}, {"site": "O3", "mean": -1.84, "tensor": [[-2.46, -0.02, 2.06], [0.12, -1.06, 0.06], [0.88, 0.35, -2.01]]}, {"site": "O4", "mean": -1.72, "tensor": [[-2.82, -0.01, -0.28], [0.07, -1.18, -0.13], [-0.87, 0.14, -1.17]]}, {"site": "O5", "mean": -1.55, "tensor": [[-1.05, -0.68, 0.47], [0.09, -2.12, 0.53], [-0.06, 1.73, -1.48]]}], "infrared_active_frequencies_cm-1": [75, 82, 102, 117, 133, 138, 203, 221, 259, 269, 308, 392, 410, 504, 530, 574, 597, 628, 858, 882, 967, 1004, 1020, 1144, 1646, 3326, 3364], "permittivity_that_each_adds": [0.1, 0.11, 0.44, 0.37, 0.13, 0.19, 0.47, 0.1, 0.35, 0.22, 0.05, 0.02, 0.0, 0.04, 0.03, 0.02, 0.07, 0.1, 0.06, 0.04, 0.05, 0.17, 0.35, 0.1, 0.02, 0.04, 0.03], "other_optical_frequencies_cm-1": [80, 92, 106, 137, 180, 227, 243, 251, 347, 395, 485, 531, 577, 594, 619, 863, 896, 960, 1003, 1061, 1160, 1651, 3334, 3367], "highest_polar_longitudinal_frequency_cm-1": 3406}, "structure": {"cell": {"a": 5.141, "b": 5.402, "c": 7.912, "alpha": 106.43, "beta": 105.08, "gamma": 92.77}, "sites": [["Ag", "1a", 0, 0, 0], ["Ag", "1f", 0.5, 0, 0.5], ["H", "2i", 0.0048, 0.2592, 0.6795], ["H", "2i", 0.2035, 0.6201, 0.2207], ["S", "2i", 0.3826, 0.6801, 0.7664], ["O", "2i", 0.1455, 0.7886, 0.275], ["O", "2i", 0.2695, 0.4261, 0.631], ["O", "2i", 0.2762, 0.7226, 0.9282], ["O", "2i", 0.3149, 0.3171, 0.1724], ["O", "2i", 0.3177, 0.8994, 0.6904]], "relaxed_in": "r²SCAN", "starting_structure": "a calculated one from the Open Quantum Materials Database"}, "ground_state": {"method": "r²SCAN", "program": "dft", "energy_above_hull_meV_per_atom": 0, "magnetic_order": "antiferromagnetic"}, "notes_on_the_results": {"notes": ["Light that passes straight through the layers has indices of 1.799 and 1.996, which differ by 0.197.", "For a field straight across the layers the static permittivity is 6.78. Of the 3.64 that the ions add to the mean permittivity, 0.47 comes from the vibration at 203 cm⁻¹ (kinetic energy 50% Ag and 41% O), 0.44 from that at 102 cm⁻¹ (74% Ag and 21% O) and 0.37 from that at 117 cm⁻¹ (55% O and 40% Ag). The lowest vibration that adds 0.1 or more is at 82 cm⁻¹ (66% Ag and 30% O), and adds 0.11. The polar vibrations' mean frequency, weighted by what each adds and taken over inverse squares, is 167 cm⁻¹. That leaves out those under 82 cm⁻¹, which together add only 0.10.", "The lowest optical vibration's kinetic energy is 75% Ag and 23% O, and the highest one's 93% H.", "Where the gap without exact exchange is narrow or closed, as it is here, HSE06's electronic permittivity can be far off.", "The structure's symmetry forbids piezoelectricity.", "For comparison, the crystal was relaxed again and calculated wholly in PBEsol, with a U of 5 eV on Ag. Its volume there is 0.8% larger. Its gap on the k-mesh is then 0.77 eV. That gives a mean electronic permittivity of 5.42 and a static one of 9.47, with the lowest vibration at 70 cm⁻¹. That relaxation, and any run in PBEsol with phonons or Berry phases, count in this record's times, but not in its values.", "The remaining notes are on the crystal's structure and ground state.", "Without a U, the gap in r²SCAN of a compound with moments on an open d shell can be several times too narrow."]}, "run_times": {"this_property": ["r²SCAN finite-difference Γ-point phonons with their ground state (36 atoms, 72 k-points, spin-polarised): 58 min on 16 vCPUs (Intel Xeon).", "r²SCAN single point with Berry-phase polarisation, 55 runs (36 atoms, 140 k-points, spin-polarised): 39 s to 2.5 min each on 16 vCPUs, summing to 93 min.", "HSE06 single point (36 atoms, 24 k-points, spin-polarised): 68 s on 16 vCPUs (Intel Xeon).", "HSE06 DFPT permittivity and Born charges with their ground state (36 atoms, 24 k-points, further k-points of its own for the field's response, spin-polarised): 12 min on 32 vCPUs (Intel Xeon).", "PBEsol+U single point, 3 runs (36 atoms, spin-polarised): from 5 s (30 k-points) to 40 s (128 k-points) on 16 vCPUs, summing to 61 s.", "PBEsol+U search for the lowest filling of the orbitals (36 atoms, 8 k-points, spin-polarised, light settings): 21 s on 4 vCPUs (Intel Xeon).", "PBEsol+U relaxation, 2 runs (36 atoms, spin-polarised): 19 s (120 k-points, 2 steps) and 29 s (60 k-points, 10 steps) on 16 vCPUs (AMD EPYC).", "PBEsol+U single point with band energies, 3 runs (36 atoms, 120 k-points, spin-polarised): from 37 s (bands at 15 k-points) to 41 s (bands at 226 k-points) on 16 vCPUs, summing to 1.9 min.", "PBEsol+U DFPT Γ-point phonons, permittivity and Born charges with their ground state (36 atoms, 120 k-points, further k-points of its own for the field's response, spin-polarised): 21 min on 16 vCPUs (AMD EPYC).", "Together these used 54 vCPU-hours."]}}